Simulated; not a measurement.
{"formula": "CoPdO2", "space_group": "R-3m", "property": "band gap", "method": {"name": "HSE06, without phonons or spin–orbit coupling", "program": "dft", "known_error": "In our tests HSE06 closed several narrow gaps, of up to 0.3 eV, and an optical one of 0.75 eV. A zero can also be false where the real crystal has a lower symmetry."}, "notes": ["No moments were allowed, so a gap that needs them would be missed.", "The calculation keeps the crystal's symmetry, so it could miss a gap that needs orbitals or charges to order, or atoms to pair."], "caution": "The crystal's structure or ground state is in some doubt; see the notes after the results.", "structure": {"cell": {"a": 2.829, "c": 17.763}, "sites": [["Co", "3a", 0, 0, 0], ["Pd", "3b", 0, 0, 0.5], ["O", "6c", 0, 0, 0.3877]], "relaxed_in": "r²SCAN+U (U = 2.3 eV on Co)", "starting_structure": "a calculated one from the Materials Project"}, "values": {"band_gap_eV": 0.0}, "measured": ["Measured: band gap 0 eV (delafossite, metallic, no gap).", "Measured: band gap 0 eV (a metal, no gap)."], "ground_state": {"method": "r²SCAN+U", "program": "dft", "energy_above_hull_meV_per_atom": 0, "band_gap_eV": 0.0, "magnetic_order": "none"}, "notes_on_the_results": {"notes": ["The remaining notes are on the crystal's structure and ground state.", "The crystal comes out as a metal with its U, which suits insulators: a U favours moments, and an order of charges or orbitals that would open a gap can be missed."]}, "run_times": {"this_property": ["HSE06 single point, 2 runs (4 atoms, 432 k-points): 9 to 16 s each on 16 vCPUs (AMD EPYC)."]}}